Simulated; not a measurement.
{"formula": "SrCa2Te3", "space_group": "Immm", "property": "shifts of the vibrations at Γ with pressure", "method": {"name": "harmonic modes at Γ, from force constants by displacements in r²SCAN+rVV10, in cells with 2% less and more volume, with the shape and atoms relaxed", "program": "The DFT code, with our own scripts for the modes and their slopes", "known_error": "In our tests on 14 insulators without moments, half of 62 measured slopes, all under 10 cm⁻¹ per GPa, were met within 0.4, and nine in ten within 1.1."}, "notes": ["A Grüneisen parameter is −d ln ν/d ln V, and a slope is that times the frequency over the bulk modulus, both at zero pressure and 0 K.", "In our tests, two codes' Grüneisen parameters differed by up to 0.15 for lines above 170 cm⁻¹, and mostly by up to 0.4 for those from 90 to 150, and none under 90 was compared. For a line near 90 cm⁻¹ that pressure softens fast, they were −5.9 and −4.4.", "Polar modes are taken at their transverse frequencies.", "The values leave out spin–orbit coupling.", "The remaining notes are on the crystal's structure and ground state.", "The gap in r²SCAN+rVV10 is typically 20 to 30% too narrow, by our tests.", "With spin–orbit coupling a gap in r²SCAN+rVV10 is usually too narrow, so it needn't be nearer the real one than the gap without."], "values": {"highest_mode_slope_cm-1_per_GPa": 7.2, "highest_mode_gruneisen_parameter": 1.56, "least_gruneisen_parameter_of_modes_from_50_cm-1": -0.1, "modes": [{"frequency_cm-1": 69, "symmetry": "B2u", "allowed_in": "infrared", "gruneisen_parameter": -0.1, "slope_cm-1_per_GPa": -0.2, "kinetic_energy_and_motion": "Te 69%, Sr 26%"}, {"frequency_cm-1": 76, "symmetry": "B3u", "allowed_in": "infrared", "gruneisen_parameter": 1.4, "slope_cm-1_per_GPa": 2.6, "kinetic_energy_and_motion": "Te 79%, Sr 19%"}, {"frequency_cm-1": 76, "symmetry": "B3g", "allowed_in": "Raman", "gruneisen_parameter": -0.1, "slope_cm-1_per_GPa": -0.2, "kinetic_energy_and_motion": "Te 81%, Ca 19%"}, {"frequency_cm-1": 86, "symmetry": "B2g", "allowed_in": "Raman", "gruneisen_parameter": 1.3, "slope_cm-1_per_GPa": 2.8, "kinetic_energy_and_motion": "Te 88%"}, {"frequency_cm-1": 97, "symmetry": "B1u", "allowed_in": "infrared", "gruneisen_parameter": 1.0, "slope_cm-1_per_GPa": 2.5, "kinetic_energy_and_motion": "Te 85%"}, {"frequency_cm-1": 105, "symmetry": "Ag", "allowed_in": "Raman", "gruneisen_parameter": 1.1, "slope_cm-1_per_GPa": 2.8, "kinetic_energy_and_motion": "Te 97%"}, {"frequency_cm-1": 117, "symmetry": "B3u", "allowed_in": "infrared", "gruneisen_parameter": 2.1, "slope_cm-1_per_GPa": 6.1, "kinetic_energy_and_motion": "Sr 64%, Te 30%; stretches Sr–Te"}, {"frequency_cm-1": 133, "symmetry": "B1u", "allowed_in": "infrared", "gruneisen_parameter": 1.8, "slope_cm-1_per_GPa": 6.0, "kinetic_energy_and_motion": "Sr 66%, Te 34%; stretches Sr–Te"}, {"frequency_cm-1": 143, "symmetry": "B2u", "allowed_in": "infrared", "gruneisen_parameter": 2.4, "slope_cm-1_per_GPa": 8.6, "kinetic_energy_and_motion": "Ca 74%, Te 23%; stretches Ca–Te"}, {"frequency_cm-1": 149, "symmetry": "B3g", "allowed_in": "Raman", "gruneisen_parameter": 2.6, "slope_cm-1_per_GPa": 9.7, "kinetic_energy_and_motion": "Ca 81%, Te 19%; stretches Ca–Te"}, {"frequency_cm-1": 149, "symmetry": "B2g", "allowed_in": "Raman", "gruneisen_parameter": 2.2, "slope_cm-1_per_GPa": 8.3, "kinetic_energy_and_motion": "Ca 88%; stretches Ca–Te"}, {"frequency_cm-1": 155, "symmetry": "B2u", "allowed_in": "infrared", "gruneisen_parameter": 2.1, "slope_cm-1_per_GPa": 8.1, "kinetic_energy_and_motion": "Sr 55%, Te 38%; stretches Sr–Te"}, {"frequency_cm-1": 157, "symmetry": "B3u", "allowed_in": "infrared", "gruneisen_parameter": 2.2, "slope_cm-1_per_GPa": 8.7, "kinetic_energy_and_motion": "Ca 78%, Te 21%; stretches Ca–Te"}, {"frequency_cm-1": 167, "symmetry": "B1u", "allowed_in": "infrared", "gruneisen_parameter": 1.9, "slope_cm-1_per_GPa": 7.8, "kinetic_energy_and_motion": "Ca 85%; stretches Ca–Te"}, {"frequency_cm-1": 183, "symmetry": "Ag", "allowed_in": "Raman", "gruneisen_parameter": 1.56, "slope_cm-1_per_GPa": 7.2, "kinetic_energy_and_motion": "Ca 97%; stretches Ca–Te"}], "bulk_modulus_GPa": 40, "percent_change_of_axes_for_1_percent_of_volume": {"a": 0.33, "b": 0.34, "c": 0.33}}, "structure": {"cell": {"a": 4.561, "b": 6.472, "c": 13.688}, "sites": [["Sr", "2a", 0, 0, 0], ["Ca", "4i", 0, 0, 0.3345], ["Te", "2d", 0.5, 0, 0.5], ["Te", "4j", 0.5, 0, 0.1738]], "relaxed_in": "r²SCAN+rVV10", "starting_structure": "a calculated one from the Alexandria database"}, "ground_state": {"method": "r²SCAN+rVV10", "program": "dft", "energy_above_hull_meV_per_atom": 11, "magnetic_order": "none"}, "notes_on_the_results": {"notes": ["A separate calculation of its harmonic spectrum, by frozen waves, found no imaginary mode at its own wavevectors."]}, "run_times": {"this_property": ["r²SCAN+rVV10 relaxation in a fixed cell, 6 runs (6 atoms, 192 k-points): from 6 s (1 step) to 11 s (3 steps) on 16 vCPUs (AMD EPYC), summing to 52 s.", "r²SCAN+rVV10 finite-difference Γ-point phonons with their ground state, 3 runs (6 atoms, 72 k-points): 38 to 63 s each on 16 vCPUs (Intel Xeon), summing to 2.5 min.", "Together these used 54 vCPU-minutes."]}}